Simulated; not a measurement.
{"formula": "Ce2UOs3", "space_group": "R-3m", "property": "relaxed structure and formation energy", "method": {"name": "r²SCAN", "program": "dft", "known_error": "On compounds of Pa to Cm in our tests, with or without rVV10, it missed over 50 measured formation enthalpies by 0.07 to 0.08 eV per atom and 147 volumes by 2.2% on average. Its competing phases and elements may have used any of our builds. Put on one zero, their energies agreed within 0.13 meV per atom in nine of ten, but about one magnetic run in fifty ended in another state."}, "notes": ["A learned potential took the relaxation's first steps, and DFT finished it. No distortion of lower symmetry was looked for, except any that an order of spins or orbitals brings, so the crystal may be unstable against one.", "The values with spin–orbit coupling rest on a further run, with no atom moved. All the others leave it out. With Pa to Cm we haven't tested the coupling's effect on the formation energy against measurement, and it can differ much between functionals and between programs.", "The hull is built from a list of measured and predicted phases of these elements, in the same method. Most of those were relaxed by a learned potential and then loosely by DFT, which in a few left the potential's cell as it was.", "In our tests the cohesive energies of 22 transition metals missed by 0.4 eV per atom on average, and a compound carries its elements' errors in proportion.", "In our tests the cohesive energies of Th to Cm missed by up to 1 eV per atom.", "The states at the Fermi level are averaged over about 0.1 eV.", "Our list of phases has no other structure of this formula, so none was compared.", "r²SCAN leaves the 4f electron of trivalent Ce at the Fermi level, which can make an insulator a metal. A partly filled 4f shell has several states in r²SCAN, and a calculation can end in one that is up to 0.1 eV per atom above the lowest.", "Uranium has no stable isotope, so this crystal is radioactive.", "DFT can miss strong correlation in the 5f bands of uranium, so the real states at the Fermi level may be quite different."], "values": {"formation_energy_eV_per_atom": -0.319, "energy_above_hull_meV_per_atom": 0, "cohesive_energy_eV_per_atom": 6.61, "band_gap_eV": 0.0, "states_at_fermi_level_per_eV_per_atom": 1.03, "unenhanced_sommerfeld_coefficient_mJ_per_K2_per_mol_of_atoms": 2.44, "density_g_per_cm3": 15.29, "volume_Å3_per_atom": 19.71, "magnetic_order": "none", "formation_energy_with_spin_orbit_eV_per_atom": -0.329, "band_gap_with_spin_orbit_eV": 0.0, "states_at_fermi_level_with_spin_orbit_per_eV_per_atom": 1.14, "dimensions_of_bonding": 3, "is_polar": false, "nearest_neighbours_Å": {"U–Os": 2.64, "Ce–Ce": 2.96}, "neighbours": {"Ce": "4 Ce (1 at 2.96 and 3 at 3.52 Å), 9 Os (3 at 3.09 and 6 at 3.25 Å) and 3 U at 3.39 Å", "U": "6 Os at 2.64 Å and 6 Ce at 3.39 Å [icosahedron]", "Os": "2 U at 2.64 Å, 4 Os at 2.89 Å and 6 Ce (2 at 3.09 and 4 at 3.25 Å) [distorted icosahedron]"}, "lowest_mixture_of_other_formulas": [{"formula": "CeOs2", "space_group": "P6_3/mmc", "share_of_atoms": 0.464, "formation_energy_eV_per_atom": -0.24, "structure_is_from": "the Materials Project"}, {"formula": "Ce5Os3", "space_group": "P-1", "share_of_atoms": 0.286, "formation_energy_eV_per_atom": -0.234, "structure_is_by_analogy": true}, {"formula": "U2Os", "space_group": "C2/m", "share_of_atoms": 0.25, "formation_energy_eV_per_atom": -0.222, "structure_is_by_analogy": true}], "energy_above_that_mixture_meV_per_atom": -85}, "structure": {"cell": {"a": 5.788, "c": 12.231}, "sites": [["Ce", "6c", 0, 0, 0.3791], ["U", "3a", 0, 0, 0], ["Os", "9d", 0.5, 0, 0.5]], "relaxed_in": "r²SCAN", "before_relaxation": {"source": "a guess, made by putting other elements into another crystal's structure, and relaxing or resizing it with learned potentials", "space_group": "R-3m", "cell": {"a": 5.796, "c": 12.275}, "sites": [["Ce", "6c", 0, 0, 0.3794], ["U", "3a", 0, 0, 0], ["Os", "9d", 0.5, 0, 0.5]]}}, "notes_on_the_results": {"notes": ["The formation energy is relative to fcc Ce, α-U and hcp Os.", "The relaxed crystal is itself among the listed phases, one built by analogy with a form of Ce₂URu₃.", "No lower state came from starting with parallel or opposed spins. The first, coarse run had moments, which died in the relaxation."]}, "run_times": {"relaxation_and_ground_state": ["The learned potential PET-OMat, first guess at the structure, which DFT may not use (6 atoms): 8 s on 4 vCPUs (Intel Xeon).", "r²SCAN single point, 13 runs: from 5 s (6 atoms, 7×7×7 k-mesh, light settings) to 59 s (12 atoms, 200 k-points, spin-polarised, light settings) on 4 vCPUs (Intel Xeon), summing to 5.1 min.", "r²SCAN single point, 5 runs (12 atoms, spin-polarised, light settings): from 10 s to 42 s (both of those: 200 k-points) on 16 vCPUs, summing to 2.2 min.", "r²SCAN relaxation, 2 runs (6 atoms, 7×7×7 k-mesh, spin-polarised, 6 steps): 50 s to 1.9 min each on 16 vCPUs.", "r²SCAN single point with band energies (6 atoms, 500 k-points, bands at 247 k-points): 15 s on 4 vCPUs (Intel Xeon).", "r²SCAN single point with density of states (6 atoms, 175 k-points, 1,400-point k-mesh for the density of states): 9 s on 4 vCPUs (Intel Xeon).", "r²SCAN+SOC single point with density of states (6 atoms, 175 k-points, 1,400-point k-mesh for the density of states): 12 s on 16 vCPUs (AMD EPYC).", "Together these used 1.7 vCPU-hours."]}}